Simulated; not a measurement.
{"material": "amorphous SiO₂/largely crystalline HfO₂ with an oxide layer of 75% Ge and 25% Ti", "family": "dipole layers between amorphous silica and largely crystalline hafnia", "design": {"dopant": "Ge", "codopant": "Ti", "share": 25}, "added_cations_1e14_per_cm2": {"Ge": 5.44, "Ti": 1.81}, "method": "Learned potentials made this structure. NEP89 quenched the two films, and PET-MAD relaxed them, and then, with every mass set to 25 u, melted the middle of the stack at 5000 K, held it at 3200 K for 4.5 ps, cooled it to 1400 K in 9 ps and then to 100 K, and relaxed it. r²SCAN at 500 eV (PAW, Γ point, dipole correction) then relaxed it for up to 12 steps, towards 0.12 eV/Å. Atoms tagged 0 stayed where the potentials put them, and those tagged 2 moved as one body. The undoped stacks' and crystalline oxides' values were calculated beforehand in the DFT code, with the same PAW files. A threshold shift is the vacuum step of a blank, which is the same stack with a layer of HfO₂, less this stack's.", "check_against_measurements": "This method missed its check: for six elements, differences between mean shifts were 0.32 V off, where 0.25 was allowed and predicting no change gives 0.44. That supports a large change's direction, and not its size. The other quantities are unchecked. No measured shift was compared for Ge. Measured with Ti alone, in other stacks: about +0.25 V for 1 nm of its oxide (Maeng et al., Applied Physics Letters 96, 082905, 2010).", "limits": "There is no silicon channel, gate metal or fixed charge, and the layer was put at the interface by hand. The potentials have no explicit long-range electrostatics. PET-MAD's energies favour large dipoles more than r²SCAN's do, so it probably exaggerates differences between layers. The slab's free faces can set its gap. The melt's height is fixed by an assumed volume for each oxide, which the added thickness mostly repeats.", "note": "This is one small glass. Its step scatters from glass to glass by 0.6 to 1.2 V, depending on the layer, so only the mean of many is a prediction. A state's shares are as the DFT code divides it among the atoms, and another division would give other shares.", "zero_of_the_shifts": "The blank only adds HfO₂ to HfO₂, which should shift nothing, yet its vacuum step lies 0.26 ± 0.05 V from that of the stack with no layer, for an unknown cause. So the zero of these shifts is unsure by about that much, and those from the blank were mostly more negative than the measured ones. This layer's mean shift is negative from the blank and positive from the stack with no layer, so the calculation doesn't show which way it moves a threshold.", "threshold_shift_of_all_cells_V": {"mean": -0.03, "standard_error": 0.064, "cells": 124, "mean_from_the_stack_with_no_layer": 0.237}, "r2SCAN": {"vacuum_step_hafnia_less_silica_eV": -0.376, "slab_gap_eV": 3.204, "highest_filled_state_shares": {"Si": 0.0, "O": 0.96, "Hf": 0.04, "Ge": 0.0, "Ti": 0.0}, "lowest_empty_state_shares": {"Si": 0.0, "O": 0.22, "Hf": 0.03, "Ge": 0.02, "Ti": 0.72}, "threshold_shift_V": -1.042, "largest_force_left_eV_per_angstrom": 0.083, "dopants": {"Ge": {"effective_coordination_number": 4.0, "oxygen_bond_angstrom": 1.758, "share_of_its_oxygens_on_Si": 0.38, "share_of_its_oxygens_on_Hf": 0.43}, "Ti": {"effective_coordination_number": 4.45, "oxygen_bond_angstrom": 1.889, "share_of_its_oxygens_on_Si": 0.0, "share_of_its_oxygens_on_Hf": 0.9}}, "Si_O_Si_bridges": 41, "oxygens_on_one_Si": 14, "O_O_bonds": 0}, "structure_from_the_learned_potentials": {"cell_angstrom": [10.5, 10.5, 29.0], "elements": "Si O O Si Si Si Si O O Si Si O Si O O O O O O Si O O Si O O O O Si O Si O Si O O O O O O Si O O O Si O Si O Si Si O Si O Si Si O O Si O O O O O O O Si O Si O O O O O O O O O Hf Hf Hf O O O Hf O Hf O Hf O Hf Hf Hf O O O Hf O O Hf Hf O O Hf Hf O O O Hf O O Hf O O Hf O O O O O Hf Hf O O Hf O O Hf O O Hf Hf O O O O O O O O O O O Hf O O O O O Ge O O O O O O Ti O Ge Ge O Ge O Ti Ge O O O O O Ge", "tags": "000110000011010101110110011001011111011101001111100011011110010010101010121212222212222122112112112121211122111211212122112212222111211211211122111111111111111111111111", "positions_angstrom": [[0.76, 0.581, 5.857], [4.452, 4.374, 8.023], [8.65, 3.185, 6.746], [1.329, 2.496, 16.264], [9.85, 4.929, 10.44], [4.683, 7.5, 6.556], [5.706, 1.906, 5.95], [0.191, 9.733, 6.564], [2.17, 0.05, 5.205], [8.631, 1.666, 6.157], [7.01, 6.201, 10.584], [5.992, 5.152, 9.904], [9.533, 9.768, 7.706], [1.323, 9.335, 16.87], [4.379, 6.017, 5.944], [0.645, 5.939, 10.574], [1.183, 1.844, 6.782], [1.182, 0.937, 9.319], [7.646, 2.703, 15.37], [9.666, 2.329, 12.037], [5.341, 3.475, 5.685], [5.437, 9.844, 9.082], [7.088, 2.792, 13.833], [3.704, 10.429, 7.46], [3.813, 7.754, 7.912], [4.876, 7.806, 10.53], [8.496, 5.637, 10.89], [9.352, 4.511, 7.35], [2.787, 3.875, 6.046], [3.149, 3.345, 11.84], [4.206, 8.718, 5.566], [0.491, 0.06, 13.21], [9.984, 9.673, 9.261], [0.24, 1.674, 13.062], [8.857, 2.88, 17.731], [8.269, 2.547, 12.775], [7.197, 1.58, 5.407], [6.5, 6.511, 12.108], [4.481, 4.748, 9.609], [7.08, 4.099, 18.997], [8.646, 0.603, 7.4], [4.329, 3.628, 10.808], [1.56, 3.396, 6.994], [2.054, 3.38, 8.539], [4.303, 8.631, 9.217], [0.086, 1.527, 15.828], [2.14, 6.034, 11.172], [2.273, 2.07, 9.512], [2.482, 7.367, 12.038], [7.62, 7.162, 7.705], [9.89, 1.242, 5.164], [4.726, 0.668, 8.49], [6.852, 5.923, 13.6], [2.073, 2.463, 11.072], [8.622, 8.436, 7.702], [0.107, 0.21, 10.298], [7.226, 7.168, 9.29], [3.796, 1.528, 9.452], [3.46, 2.9, 13.359], [9.582, 4.357, 8.946], [0.354, 4.46, 6.715], [0.695, 10.026, 11.658], [4.675, 0.869, 5.23], [4.265, 4.461, 6.399], [9.495, 1.295, 10.794], [3.661, 10.243, 5.834], [3.217, 5.735, 9.99], [8.454, 5.859, 7.121], [2.351, 4.776, 12.286], [5.608, 1.663, 7.567], [10.182, 3.745, 11.476], [6.298, 7.531, 6.818], [3.488, 3.065, 18.663], [6.546, 1.595, 23.834], [8.654, 5.326, 16.429], [5.107, 1.594, 22.308], [8.269, 10.259, 19.834], [10.363, 5.089, 22.304], [6.22, 10.343, 22.021], [8.99, 5.088, 23.772], [3.694, 6.849, 21.829], [10.358, 1.593, 22.305], [7.596, 6.829, 18.414], [5.105, 8.595, 22.314], [3.692, 10.347, 21.826], [7.693, 10.342, 23.406], [8.952, 3.334, 21.821], [3.39, 6.493, 19.568], [7.696, 6.842, 23.406], [7.696, 3.339, 23.404], [2.002, 0.586, 19.334], [2.035, 5.103, 19.942], [3.734, 8.599, 23.786], [9.202, 6.942, 19.556], [2.628, 1.574, 16.133], [8.946, 6.844, 21.821], [3.771, 10.246, 19.678], [0.858, 9.507, 18.808], [1.294, 8.594, 23.833], [9.738, 5.059, 20.08], [2.443, 6.844, 23.41], [8.921, 1.278, 16.685], [6.229, 3.342, 22.013], [10.448, 2.052, 20.158], [9.478, 0.019, 18.21], [5.249, 3.219, 19.363], [0.979, 3.341, 22.013], [6.551, 5.09, 23.834], [1.744, 3.193, 19.51], [3.512, 5.548, 14.731], [3.005, 9.265, 10.028], [2.445, 3.342, 23.407], [2.494, 8.474, 19.483], [10.064, 8.799, 20.209], [0.972, 6.844, 22.02], [5.004, 8.574, 20.179], [0.97, 10.345, 22.02], [7.252, 4.082, 16.966], [2.441, 10.345, 23.41], [8.986, 8.594, 23.776], [7.602, 8.394, 20.242], [4.575, 6.428, 16.208], [3.736, 1.594, 23.782], [3.701, 3.34, 21.825], [8.793, 3.194, 19.75], [6.221, 6.845, 22.022], [1.299, 5.091, 23.833], [10.357, 8.594, 22.306], [5.112, 5.091, 22.309], [1.313, 3.706, 15.126], [4.255, 9.837, 12.624], [6.707, 9.723, 18.32], [8.942, 10.344, 21.819], [4.843, 5.117, 20.156], [4.912, 1.407, 20.209], [6.546, 8.593, 23.836], [4.166, 10.294, 17.658], [5.992, 1.625, 13.451], [1.293, 1.597, 23.835], [7.627, 1.585, 20.038], [2.842, 10.099, 15.747], [5.404, 4.713, 16.85], [3.739, 5.093, 23.778], [8.986, 1.588, 23.779], [0.206, 7.418, 18.158], [8.482, 6.125, 13.788], [8.189, 9.366, 14.623], [6.103, 1.948, 17.54], [9.618, 9.93, 13.826], [2.739, 6.192, 17.537], [1.028, 3.177, 17.69], [6.915, 9.336, 13.417], [6.04, 6.661, 14.79], [1.538, 7.331, 16.732], [4.991, 7.25, 18.081], [9.242, 6.501, 15.335], [5.569, 10.44, 13.638], [4.902, 10.356, 15.257], [3.635, 8.606, 11.568], [3.173, 8.034, 15.818], [5.808, 0.285, 17.024], [6.34, 7.999, 18.985], [8.607, 8.105, 15.711], [7.534, 0.043, 15.797], [1.778, 10.179, 14.07], [0.488, 6.644, 15.384], [6.5, 4.3, 13.636], [2.665, 4.22, 14.237]]}, "structure_after_r2SCAN": {"cell_angstrom": [10.5, 10.5, 29.0], "elements": "Si O O Si Si Si Si O O Si Si O Si O O O O O O Si O O Si O O O O Si O Si O Si O O O O O O Si O O O Si O Si O Si Si O Si O Si Si O O Si O O O O O O O Si O Si O O O O O O O O O Hf Hf Hf O O O Hf O Hf O Hf O Hf Hf Hf O O O Hf O O Hf Hf O O Hf Hf O O O Hf O O Hf O O Hf O O O O O Hf Hf O O Hf O O Hf O O Hf Hf O O O O O O O O O O O Hf O O O O O Ge O O O O O O Ti O Ge Ge O Ge O Ti Ge O O O O O Ge", "tags": "000110000011010101110110011001011111011101001111100011011110010010101010121212222212222122112112112121211122111211212122112212222111211211211122111111111111111111111111", "positions_angstrom": [[0.76, 0.581, 5.857], [4.452, 4.374, 8.023], [8.65, 3.185, 6.746], [1.152, 2.503, 16.192], [9.832, 4.945, 10.435], [4.683, 7.5, 6.556], [5.706, 1.906, 5.95], [0.191, 9.733, 6.564], [2.17, 0.05, 5.205], [8.631, 1.666, 6.157], [6.987, 6.2, 10.562], [5.995, 5.127, 9.877], [9.533, 9.768, 7.706], [1.155, 9.362, 16.813], [4.379, 6.017, 5.944], [0.626, 5.948, 10.534], [1.183, 1.844, 6.782], [1.168, 0.945, 9.298], [7.5, 2.72, 15.265], [9.585, 2.348, 11.992], [5.341, 3.475, 5.685], [5.419, 9.84, 9.082], [6.968, 2.819, 13.728], [3.704, 10.429, 7.46], [3.813, 7.754, 7.912], [4.81, 7.827, 10.536], [8.48, 5.668, 10.868], [9.352, 4.511, 7.35], [2.787, 3.875, 6.046], [3.118, 3.351, 11.842], [4.206, 8.718, 5.566], [0.365, 0.058, 13.179], [9.974, 9.677, 9.25], [0.124, 1.67, 13.028], [8.655, 2.905, 17.644], [8.164, 2.578, 12.678], [7.197, 1.58, 5.407], [6.428, 6.533, 12.05], [4.472, 4.74, 9.612], [6.878, 4.141, 18.899], [8.646, 0.603, 7.4], [4.308, 3.633, 10.818], [1.56, 3.396, 6.994], [2.054, 3.38, 8.539], [4.27, 8.643, 9.213], [-0.08, 1.522, 15.748], [2.114, 6.033, 11.143], [2.267, 2.067, 9.511], [2.424, 7.375, 12.004], [7.62, 7.162, 7.705], [9.89, 1.242, 5.164], [4.726, 0.668, 8.49], [6.725, 5.938, 13.546], [2.059, 2.45, 11.069], [8.622, 8.436, 7.702], [0.075, 0.239, 10.273], [7.185, 7.175, 9.271], [3.792, 1.531, 9.443], [3.388, 2.915, 13.371], [9.582, 4.357, 8.946], [0.354, 4.46, 6.715], [0.619, 10.039, 11.631], [4.675, 0.869, 5.23], [4.265, 4.461, 6.399], [9.46, 1.339, 10.72], [3.661, 10.243, 5.834], [3.206, 5.73, 9.974], [8.454, 5.859, 7.121], [2.304, 4.778, 12.246], [5.608, 1.663, 7.567], [10.148, 3.764, 11.473], [6.298, 7.531, 6.818], [3.295, 3.106, 18.59], [6.312, 1.633, 23.749], [8.442, 5.353, 16.373], [4.874, 1.632, 22.223], [8.067, 10.31, 19.757], [10.129, 5.127, 22.219], [5.986, 10.381, 21.936], [8.757, 5.126, 23.687], [3.46, 6.887, 21.744], [10.124, 1.631, 22.22], [7.39, 6.874, 18.342], [4.871, 8.633, 22.229], [3.458, 10.385, 21.741], [7.459, 10.38, 23.321], [8.718, 3.372, 21.736], [3.186, 6.534, 19.499], [7.462, 6.88, 23.321], [7.462, 3.377, 23.319], [1.805, 0.633, 19.24], [1.838, 5.137, 19.856], [3.5, 8.637, 23.701], [8.992, 6.984, 19.476], [2.467, 1.606, 16.064], [8.712, 6.882, 21.737], [3.563, 10.293, 19.599], [0.654, 9.548, 18.738], [1.06, 8.632, 23.748], [9.518, 5.096, 19.986], [2.209, 6.882, 23.326], [8.76, 1.304, 16.614], [5.995, 3.38, 21.928], [10.224, 2.073, 20.067], [9.289, 0.051, 18.132], [5.052, 3.266, 19.298], [0.745, 3.379, 21.928], [6.318, 5.128, 23.749], [1.55, 3.219, 19.434], [3.31, 5.584, 14.691], [2.944, 9.272, 9.975], [2.211, 3.38, 23.322], [2.289, 8.517, 19.41], [9.855, 8.836, 20.126], [0.738, 6.882, 21.935], [4.799, 8.622, 20.091], [0.736, 10.383, 21.935], [7.044, 4.085, 16.874], [2.207, 10.383, 23.325], [8.752, 8.632, 23.692], [7.397, 8.454, 20.17], [4.406, 6.464, 16.142], [3.502, 1.632, 23.697], [3.467, 3.378, 21.74], [8.578, 3.236, 19.664], [5.987, 6.883, 21.938], [1.065, 5.129, 23.748], [10.123, 8.632, 22.221], [4.878, 5.129, 22.224], [1.133, 3.708, 15.042], [4.126, 9.911, 12.541], [6.516, 9.768, 18.227], [8.708, 10.382, 21.734], [4.64, 5.162, 20.071], [4.69, 1.442, 20.123], [6.312, 8.631, 23.751], [3.989, 10.327, 17.574], [5.871, 1.66, 13.326], [1.06, 1.635, 23.75], [7.398, 1.626, 19.942], [2.695, 10.114, 15.72], [5.202, 4.736, 16.766], [3.506, 5.131, 23.693], [8.752, 1.626, 23.694], [0.002, 7.45, 18.076], [8.346, 6.136, 13.745], [8.04, 9.389, 14.557], [5.92, 2.0, 17.439], [9.475, 9.917, 13.743], [2.552, 6.222, 17.467], [0.829, 3.181, 17.612], [6.77, 9.369, 13.348], [5.871, 6.671, 14.706], [1.357, 7.36, 16.677], [4.796, 7.303, 17.996], [9.074, 6.519, 15.298], [5.439, 10.488, 13.567], [4.75, 10.403, 15.176], [3.542, 8.632, 11.533], [3.015, 8.064, 15.756], [5.631, 0.333, 16.941], [6.14, 8.05, 18.912], [8.423, 8.123, 15.651], [7.376, 0.074, 15.712], [1.642, 10.172, 14.04], [0.315, 6.65, 15.328], [6.369, 4.321, 13.532], [2.532, 4.207, 14.225]]}, "run_times": ["melt and quench of 2 cells with the learned potential PET-MAD, 64 runs (168 atoms): 2,478 to 6,967 s each on 4 vCPUs (AMD EPYC, Intel Xeon).", "r²SCAN relaxation, 127 runs (168 atoms): 91 to 1,007 s each on 16 vCPUs (AMD EPYC, Intel Xeon).", "HSE06 single point, 4 runs (168 atoms): 656 to 1,028 s each on 16 vCPUs (AMD EPYC, Intel Xeon)."]}